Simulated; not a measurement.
{"formula": "Rb3Ce2CdS6", "space_group": "C2/m", "property": "electric field gradients and quadrupole couplings", "method": {"name": "r²SCAN+rVV10", "program": "dft", "known_error": "In our tests on 74 crystals, none a known magnet or with a U, 83 quadrupole couplings lay typically 10% from the measured ones, but small ones can be far off, and in four salts with nearly degenerate d orbitals Fe's Mössbauer splittings were mostly 1.6 to 3 times too large."}, "notes": ["The gradients are for atoms at rest. Vzz is the tensor's principal value of largest size. A coupling is the size of eQVzz/h, for the isotope's tabulated quadrupole moment Q (Stone, IAEA, INDC(NDS)-0833, 2021). A site's number counts its element's sites in the structure's order.", "Spin–orbit coupling is left out, which can move the gradients at and beside Ce. In our tests it moved some heavy elements' by next to nothing, and Bi's in Bi₂Se₃ by over half.", "The gradients are those of the magnetic state, whose order, uneven filling of the orbitals or slight distortion can give a site a gradient or an asymmetry that the structure's symmetry forbids. Where it makes a site's atoms differ, the largest is given. An NQR line leaves out the hyperfine field of that order, which would split it.", "The remaining notes are on the crystal's structure and ground state.", "r²SCAN leaves the 4f electron of trivalent Ce at the Fermi level, which can make an insulator a metal. A partly filled 4f shell has several states in r²SCAN, and a calculation can end in one that is up to 0.1 eV per atom above the lowest.", "r²SCAN+rVV10 can give a metal moments that are too large, or that the real one lacks, and can choose the wrong order."], "caution": "Some of these results are doubtful; see the notes after them.", "structure": {"cell": {"a": 7.117, "b": 12.309, "c": 7.962, "beta": 107.22}, "sites": [["Rb", "2a", 0, 0, 0], ["Rb", "4g", 0, 0.3369, 0], ["Ce", "4h", 0, 0.1672, 0.5], ["Cd", "2d", 0, 0.5, 0.5], ["S", "4i", 0.2303, 0, 0.6946], ["S", "8j", 0.233, 0.332, 0.6966]], "relaxed_in": "r²SCAN+rVV10", "starting_structure": "a calculated one from the Alexandria database"}, "values": {"sites": {"Rb1": {"Vzz_1e21_V_per_m2": -6.43, "asymmetry": 0.08, "Vzz_axis": "at 45° to its shortest bond (to S)", "isotope": "87Rb", "quadrupole_coupling_size_MHz": 20.8, "highest_NQR_line_MHz": 10.4}, "Rb2": {"Vzz_1e21_V_per_m2": -6.5, "asymmetry": 0.06, "Vzz_axis": "at 45° to its shortest bond (to S)", "isotope": "87Rb", "quadrupole_coupling_size_MHz": 21.0, "highest_NQR_line_MHz": 10.5}, "Ce": {"Vzz_1e21_V_per_m2": null}, "Cd": {"Vzz_1e21_V_per_m2": 1.84, "asymmetry": 0.3}, "S1": {"Vzz_1e21_V_per_m2": 3.3, "asymmetry": 0.13, "isotope": "33S", "quadrupole_coupling_size_MHz": 5.53, "highest_NQR_line_MHz": 2.77}, "S2": {"Vzz_1e21_V_per_m2": 3.2, "asymmetry": 0.16, "isotope": "33S", "quadrupole_coupling_size_MHz": 5.36, "highest_NQR_line_MHz": 2.69}}}, "ground_state": {"method": "r²SCAN+rVV10", "program": "dft", "energy_above_hull_meV_per_atom": 13, "magnetic_order": "antiferromagnetic", "kind_of_order_is_decided_in_this_method": false}, "notes_on_the_results": {"notes": ["In 10²¹ V/m², Vzz comes out as +5.07 (asymmetry 0.03) at Ce. That isn't given as a value, since the f shell may be partly filled, and this calculation can't be relied on for which of its orbitals are filled.", "At Cd, S1 and S2, a coarser mesh of k-points may change the gradient by up to a quarter, or by 0.04 × 10²¹ V/m² where it is small.", "The remaining notes are on the crystal's structure and ground state.", "The magnetic order is undecided, since the states that were compared may fill their orbitals differently.", "The ground state's Fermi level lies less than 0.1 eV above a gap of about 1.2 eV, with 2 electrons between them for every 24 atoms, and less than 0.1 eV below a gap of about 0.6 eV, with 2 holes between them for every 24 atoms."]}, "run_times": {"this_property": ["r²SCAN+rVV10 single point with electric field gradients, with its SCF unconverged (24 atoms, 315 k-points, spin-polarised): 31 min on 16 vCPUs (Intel Xeon).", "r²SCAN+rVV10 single point with electric field gradients, 2 runs (24 atoms, spin-polarised): 12 min (140 k-points) and 22 min (315 k-points) on 16 vCPUs (Intel Xeon).", "Together these used 17 vCPU-hours."]}}